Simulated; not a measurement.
{"formula": "CdS", "space_group": "P6_3mc", "property": "the electronic and static permittivities, Born charges and optical vibrations at Γ", "method": {"name": "the dielectric response, starting from the crystal as relaxed in r²SCAN+D4", "program": "our DFT code", "run_in": "r²SCAN+D4", "as_run": ["Our DFT code calculated the response to a field by perturbation theory in r²SCAN, and the vibrations at Γ from displacements in r²SCAN+D4, for the relaxed crystal."], "by_quantity": ["birefringence: r²SCAN, of the electrons alone, at long wavelengths; in size", "electronic permittivity: r²SCAN", "refractive index: r²SCAN, of the electrons alone, at long wavelengths"], "in_general": "Perturbation theory gives the electronic permittivity and, except in most magnets, the Born charges. Where it can't take the ground state's functional, another stands in. Harmonic vibrations give the ions' part. Against measurements, r²SCAN's electronic permittivity was typically 5% off (HSE06's 2%), at worst 31% high or 66% low, and the top frequency 3%. Across 120 crystals, r²SCAN's static permittivity was typically 4% off below 20, and 21% above. Our DFT code gives the electrons' response and force constants. A repeat uses VASP. Our own scripts take slopes where runs give only forces or Berry phases, impose symmetry and sum rules, find the modes, and apply Gonze and Lee's formulas."}, "notes": ["Our DFT code calculated the response to a field by perturbation theory in r²SCAN, and the vibrations at Γ from displacements in r²SCAN+D4, for the relaxed crystal."], "structure": {"cell": {"a": 4.149, "c": 6.737}, "sites": [["Cd", "2b", "1/3", "2/3", 0], ["S", "2b", "1/3", "2/3", 0.3773]], "relaxed_in": "r²SCAN+D4", "starting_structure": "a measured one from the Crystallography Open Database"}, "values": {"electronic_permittivity": "5.39 (in r²SCAN)", "static_permittivity": 8.8, "refractive_index": "2.322 (in r²SCAN)", "birefringence": "0.014 (in r²SCAN)", "lowest_optical_vibration_at_Γ_in_cm⁻¹": 41, "highest_vibration_at_Γ_without_the_longitudinal_shift_in_cm⁻¹": 300, "highest_vibration_at_Γ_with_the_longitudinal_shift_in_cm⁻¹": 300}, "notes_on_the_results": {"notes": ["Electronic permittivity ε∞, with the ions held: 5.37 in the plane of a and b and 5.44 along c, with a mean of 5.39. Well below the gap and above the vibrations, the mean gives a refractive index of 2.322, and the birefringence is 0.014, with the higher index for a field along c.", "Born charges in e, as means over directions: Cd +2.16, S −2.16. For a shift and a field along c they are +2.21 and −2.21.", "Static permittivity, with the ions free and the cell held: 8.57 in the plane of a and b and 9.14 along c, with a mean of 8.76. Of the 3.37 that the ions add to the mean, 2.13 comes from the vibration at 236 cm⁻¹ (kinetic energy 78% S and 22% Cd) and 1.23 from that at 228 cm⁻¹ (78% S and 22% Cd). The polar vibrations' mean frequency, weighted by what each adds and taken over inverse squares, is 233 cm⁻¹.", "Optical vibrations at Γ, without the longitudinal shift, in cm⁻¹: 41 (×2), 135, 228*, 236* (×2), 250 (×2), 300. Those marked * are infrared-active. The lowest one's kinetic energy is 83% Cd and 17% S, and the highest one's 97% S. With the field that a long polar wave brings, the polar vibrations reach 299 cm⁻¹ at most, so the highest frequency is still the 300 of one that isn't polar."]}, "run_times": {"this_calculation": ["Our DFT code, r²SCAN+D4 finite-difference Γ-point phonons with their ground state (4 atoms, 196 k-points): 29 s on 4 vCPUs (Intel Xeon).", "Our DFT code, r²SCAN DFPT permittivity and Born charges with their ground state (4 atoms, 196 k-points, 600-point k-mesh for the field's response in a reduced basis): 91 s on 4 vCPUs (Intel Xeon).", "Together these used 8.0 vCPU-minutes."]}}